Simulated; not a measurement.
{"formula": "Mn3Ni", "space_group": "Fm-3m", "property": "magnetic moments under pressure", "method": {"name": "r²SCAN, from cells of slightly less and more volume with the shape and atoms relaxed, at 0 K", "program": "dft", "known_error": "In our tests of r²SCAN on three strongly magnetic metals, the net moment's fall with pressure was within 12% of the measured one in two of them, but three times too small in YFe₂, and in 29 crystals whose d ln m/d ln V was 1 or more, another meta-GGA found no magnetic order in half, and typically differed by a factor of two in the rest."}, "notes": ["r²SCAN can give V, Cr or Mn moments that are too large, or that the real metal lacks, and may then make it far too soft. In one test, on ten metals in which a third or more of the atoms were of those elements and had at least 1 μB, three bulk moduli were 24 to 43% below the measured ones, and the rest within 18%.", "The remaining notes are on the crystal's structure and ground state.", "r²SCAN can give a metal moments that are too large, or that the real one lacks, and can choose the wrong order.", "r²SCAN's large moments on Mn made several metals' volumes over 5% too large in our tests."], "caution": "The crystal's structure or ground state is in some doubt; see the notes after the results.", "structure": {"cell": {"a": 5.967}, "sites": [["Mn", "4a", 0, 0, 0], ["Mn", "8c", 0.25, 0.25, 0.25], ["Ni", "4b", 0.5, 0.5, 0.5]], "relaxed_in": "r²SCAN", "starting_structure": "a calculated one from the Alexandria database"}, "values": {"log_moment_slope_with_log_volume": 0.58, "hydrostatic_bulk_modulus_GPa": 110}, "ground_state": {"method": "r²SCAN", "program": "dft", "energy_above_hull_meV_per_atom": 28, "magnetic_order": "ferrimagnetic"}, "notes_on_the_results": {"notes": ["With 2% less and more volume (steps of 0.02 in ln V), and the shape and atoms relaxed, in the same magnetic order, the pressure changes by +2.30 and −2.10 GPa, which is a bulk modulus of 110 GPa.", "The integral of the spin density's size, which is 3.12 μB per atom, changes by −1.19% when squeezed and by +1.15% when stretched, so d ln m/d ln V is 0.58. The net moment changes by −0.004 and +0.005 μB per formula unit.", "The remaining notes are on the crystal's structure and ground state.", "The crystal's relaxation moved far from the starting structure.", "The crystal's relaxation began in space group I4/mmm with 4 atoms in the primitive cell, and ended within 0.03 Å of the higher symmetry of space group Fm-3m.", "Another structure of this formula, one built by analogy with a form of Mn₃Fe, in space group P4/mmm, lies 21 meV per atom below the crystal."]}, "run_times": {"this_property": ["r²SCAN relaxation in a fixed cell, 3 runs (4 atoms, 16×16×16 k-mesh, spin-polarised, 1 step): 6 to 8 s each on 16 vCPUs (AMD EPYC), summing to 21 s."]}}